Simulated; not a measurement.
{"formula": "CsLaGeI6", "space_group": "P312", "property": "effective masses", "method": {"name": "r²SCAN+rVV10 without spin–orbit coupling or phonons, as the bare bands' conductivity masses, averaged over each edge's carriers at 300 K", "program": "The DFT code and BoltzTraP2 26.3.1", "known_error": "We have no test on bands as narrow as its holes', whose masses depend strongly on the functional, and whose real carriers often hop as small polarons, while in our tests the electrons' masses of 12 semiconductors were 8% off HSE06's."}, "notes": ["A carrier's mass is the harmonic mean over directions.", "The distance to the next band is the least at one k-point, among the states within 0.1 eV of the edge.", "Spin–orbit coupling on its heavy atoms can change the masses markedly.", "Coordinates of k are in the reciprocal axes of the conventional cell.", "The remaining notes are on the crystal's structure and ground state.", "The gap of a halide in r²SCAN+rVV10 is typically 25 to 35% too narrow, by our tests.", "With spin–orbit coupling a gap in r²SCAN+rVV10 is usually too narrow, so it needn't be nearer the real one than the gap without."], "values": {"electron_mass_mₑ": 1.9, "electron_masses_by_direction_mₑ": {"in the ab plane": 1.8, "along c": 2.4}, "electron_density_of_states_mass_mₑ": 2.5, "effective_density_of_conduction_states_at_300_K_per_cm3": 9.8e+19, "conduction_bottom_at": "near k = (0.33, 0.33, 0.24)", "distance_to_the_next_conduction_band_eV": 0.09, "hole_mass_mₑ": 5.4, "hole_masses_by_direction_mₑ": {"in the ab plane": 5.2, "along c": 6.0}, "hole_density_of_states_mass_mₑ": 5.7, "effective_density_of_valence_states_at_300_K_per_cm3": 3.4e+20, "valence_top_at": "near k = (0.33, 0.33, 0.38)", "distance_to_the_next_valence_band_eV": 0.45}, "structure": {"cell": {"a": 8.039, "c": 7.888}, "sites": [["Cs", "1a", 0, 0, 0], ["La", "1d", "1/3", "2/3", 0.5], ["Ge", "1f", "2/3", "1/3", 0.5], ["I", "6l", 0.3902, 0.0155, 0.7286]], "relaxed_in": "r²SCAN+rVV10", "starting_structure": "a calculated one from the Alexandria database"}, "ground_state": {"method": "r²SCAN+rVV10", "program": "dft", "energy_above_hull_meV_per_atom": 74, "magnetic_order": "none"}, "run_times": {"this_property": ["r²SCAN+rVV10 single point with band energies, 3 runs (9 atoms, 3×3×3 k-mesh): from 13 s (bands at 1 k-point) to 29 s (bands at 24 k-points) on 4 vCPUs (Intel Xeon), summing to 60 s.", "r²SCAN+rVV10 single point with band energies, 3 runs (9 atoms, 3×3×3 k-mesh): from 25 s (bands at 116 k-points) to 50 s (bands at 320 k-points) on 16 vCPUs, summing to 1.7 min.", "BoltzTraP2, band interpolation and Boltzmann transport (9 atoms, 10 bands, 120 irreducible k-points): 7 s on 4 vCPUs (Intel Xeon).", "Together these used 31 vCPU-minutes."]}}